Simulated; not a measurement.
{"material": "P6₄22 TaSi₂(10-10) on P6₃/mmc MnSb(10-10)", "family": "joints between two conductors", "design": {"substrate": "MnSb", "film": "TaSi2", "fit": 1}, "method": "One abrupt interface between two stoichiometric slabs in vacuum, at 0 K, with the film strained to the substrate. Indices are on the axes of each space group's standard setting. Each crystal was relaxed beforehand in r²SCAN+rVV10 in VASP. The learned potential PET-MAD ranked its faces and endings, and with D3 chose the arrangement, and but for magnetic metals and some other magnets set the film's thinning and inner displacements and each slab's far face, which DFT holds as they are. r²SCAN+rVV10 in our DFT code (PAW, 480 eV, dipole correction) relaxed up to 6 Å on each side of the interface, and the same atoms of each slab alone, for up to three pairs of endings. The values are those of the pair with the highest work of separation less the cost of its two cuts, which is the potential's less what the bare slabs gain in DFT.", "check_against_measurements": {"summary": "The works were compared with published values for 30 pairs. The 6 pairs of solid elements, whose values rest on estimated surface energies, were 0.27 J/m² off (root mean square), but the 24 of a metal on a carbide, nitride or boride, mostly measured as liquid drops and then raised by 28% (the median by which the solid metals' calculated surface energies exceed their liquids' measured surface tensions), were 1.3 J/m² too high on average, and their differences hardly beat predicting none (1.15 against 1.26 J/m²). The work functions of 41 faces, nearly all of elements, were 0.31 eV off, and 0.11 eV too low on average. Works between other compounds, and the distance, are unchecked. About a fifth of the library was added after this comparison: most of its magnets, ordered alloys and semimetals, every crystal of over 24 atoms, and those with Pr, Nd or a noble gas.", "properties": {"work of separation": {"bar": "missed, with an error in a change of 1.18 J/m², against a bar of 0.45 and 1.44 for predicting no change", "least_change_taken_as_resolved": "1.45 J/m²"}, "contact potential": {"bar": "missed, with an error in a change of 0.41 eV, against a bar of 0.30 and 0.82 for predicting no change", "least_change_taken_as_resolved": "0.45 eV"}}}, "warnings": ["r²SCAN often makes a magnetic metal's moments too large, as it may MnSb's.", "Nothing tests how far the two crystals would react in time, or whether this interface could be grown. Other faces, endings or oxygen contents can give very different values."], "caution": "Some of these results are doubtful; see the notes after them.", "substrate": {"formula": "MnSb", "space_group": "P6_3/mmc", "lattice_lengths_A": [4.125, 4.125, 5.763], "face": "(10-10)", "cells_in_the_ending": 1, "outer_planes_before_relaxing": "Sb, Mn₂ at 1.2 Å, Sb at 2.4 Å", "on_the_relaxed_bare_face": "each element's outermost atom lies at a depth of 0.0 Å for Sb and 1.2 Å for Mn", "bare_work_function_eV": 4.67}, "film": {"formula": "TaSi2", "space_group": "P6_422", "lattice_lengths_A": [4.767, 4.767, 6.553], "face": "(10-10)", "cells_in_the_ending": 1, "outer_planes_before_relaxing": "Ta, Si₂ at 0.7 Å, Si at 1.3 Å, Ta₂ at 2.1 Å", "on_the_relaxed_bare_face": "each element's outermost atom lies at a depth of 0.0 Å for Ta and 0.4 Å for Si", "note": "The lattice lengths are the unstrained crystal's, and the bare levels the strained film's.", "bare_work_function_eV": 3.78}, "fit": "3 cells of TaSi₂(10-10) on 4 of MnSb(10-10), with [1-21-3] along [1-210], in 95.1 Å² and 145 atoms; the film is strained by +2.5% and −1.0% in the plane and −0.2% along its normal", "values": {"work_of_separation_J_per_m2": 2.03, "shortest_distance_across_A": 2.46, "contact_potential_eV": -0.89}, "standard_errors": {}, "definitions": {"work_of_separation_J_per_m2": "The energy to part the interface into two relaxed slabs, with the film still strained.", "shortest_distance_across_A": "The shortest distance between an atom of the substrate and one of the film.", "contact_potential_eV": "The film's work function less the substrate's, on the bare faces that join."}, "search": ["the learned potential PET-MAD, with D3's dispersion, relaxed 32 placings of 2 pairs of endings, and has a work of separation of 2.40 J/m² for this one", "MnSb ends, before relaxing and in one cell of its face, in Sb, Mn₂ at 1.2 Å, Sb at 2.4 Å", "TaSi₂ ends, before relaxing and in one cell of its face, in Ta, Si₂ at 0.7 Å, Si at 1.3 Å, Ta₂ at 2.1 Å", "TaSi₂ is chiral, and the search may have laid it in either hand", "the potential has no spin, and was given V in place of Mn", "in the search, magnetic MnSb kept its bulk's structure throughout"], "other_endings": ["in the same DFT with TaSi₂ ending in Si₂, Si at 0.7 Å, Ta₂ at 1.4 Å, Si at 2.2 Å, which ranks 0.61 J/m² behind: contact potential −0.21 eV and work of separation 1.39 J/m², with a bare work function of 4.46 eV for TaSi₂ and Si–Mn nearest across (its joined cell's furthest atom, of Si, moved 2.27 Å; less sure, for a rearranged joined cell)"], "bonding": "shortest distance across 2.46 Å (Si–Mn, the film's atom first); contacts within 1.17 times their covalent radii and 0.7 Å of both atoms' shortest: Si–Mn 6.3 per nm² at 2.46–2.70 Å, Si–Sb 4.2 per nm² at 2.60–2.87 Å, Ta–Sb 6.3 per nm² at 2.67–3.09 Å, Ta–Mn 6.3 per nm² at 2.84–3.33 Å", "magnetism": ["bulk MnSb is ferromagnetic, with 3.8 µB on Mn and 3.7 µB for each formula unit, which came lowest from 6 collinear starts in VASP's r²SCAN before it was relaxed, by 80 meV for each magnetic atom; longer and non-collinear orders weren't tried, and the real crystal's may differ", "in our DFT code's spheres, which differ from VASP's, its magnetic atoms nearest the interface have 3.6 to 3.7 µB on Mn, against 4.0 µB on Mn at the bare face; inside the slab they have 3.8 µB on Mn", "with spins started as in the bulk, the joined cell has 116.8 µB, and its parts 119.5"], "moments_of_the_structures_atoms_bohr_magnetons": [-0.22, 4.01, 4.01, -0.17, -0.17, 3.81, 3.82, -0.17, -0.17, 3.84, 3.83, -0.17, -0.18, 3.59, 3.55, -0.09, -0.22, 4.01, 4.01, -0.17, -0.17, 3.82, 3.81, -0.16, -0.17, 3.83, 3.79, -0.17, -0.14, 3.56, 3.59, -0.07, -0.23, 4.01, 4.01, -0.17, -0.17, 3.81, 3.82, -0.17, -0.16, 3.79, 3.84, -0.15, -0.14, 3.61, 3.66, -0.09, -0.23, 4.01, 4.01, -0.17, -0.17, 3.82, 3.81, -0.16, -0.16, 3.83, 3.84, -0.17, -0.18, 3.66, 3.61, -0.07, 0.0, 0.0, 0.0, 0.0, 0.0, 0.0, 0.0, 0.0, 0.0, 0.0, 0.0, 0.0, 0.0, 0.0, 0.0, -0.0, -0.0, 0.0, 0.0, 0.0, 0.0, 0.01, 0.01, 0.0, -0.02, -0.02, -0.17, 0.0, 0.0, 0.0, 0.0, 0.0, 0.0, 0.0, 0.0, 0.0, 0.0, 0.0, 0.0, 0.0, -0.0, 0.0, 0.0, 0.0, 0.0, -0.0, 0.0, 0.01, 0.01, -0.01, 0.0, -0.05, 0.01, -0.14, 0.0, 0.0, 0.0, 0.0, 0.0, 0.0, 0.0, 0.0, 0.0, 0.0, 0.0, 0.0, -0.0, 0.0, 0.0, 0.0, 0.0, 0.01, 0.0, -0.0, 0.01, -0.01, 0.01, -0.01, 0.01, -0.05, -0.17], "structure": {"cell_A": [[8.249, 0.0, 0.0], [0.0, 11.526, 0.0], [0.0, 0.0, 40.32]], "symbols": "Sb Mn Mn Sb Sb Mn Mn Sb Sb Mn Mn Sb Sb Mn Mn Sb Sb Mn Mn Sb Sb Mn Mn Sb Sb Mn Mn Sb Sb Mn Mn Sb Sb Mn Mn Sb Sb Mn Mn Sb Sb Mn Mn Sb Sb Mn Mn Sb Sb Mn Mn Sb Sb Mn Mn Sb Sb Mn Mn Sb Sb Mn Mn Sb Si Si Si Ta Ta Si Si Si Ta Si Si Si Ta Ta Si Si Si Ta Si Si Si Ta Ta Si Si Si Ta Si Si Si Ta Ta Si Si Si Ta Si Si Si Ta Ta Si Si Si Ta Si Si Si Ta Ta Si Si Si Ta Si Si Si Ta Ta Si Si Si Ta Si Si Si Ta Ta Si Si Si Ta Si Si Si Ta Ta Si Si Si Ta", "substrate_atoms": 64, "positions_from_the_learned_potential_A": [[0.0, 1.44, 7.27], [2.06, 0.0, 8.46], [2.06, 2.88, 8.46], [4.12, 4.32, 9.65], [2.06, 1.44, 10.84], [4.12, 0.0, 12.03], [4.12, 2.88, 12.03], [2.06, 4.32, 13.22], [0.0, 1.44, 14.41], [2.06, 0.0, 15.6], [2.06, 2.88, 15.6], [4.12, 4.32, 16.8], [2.06, 1.44, 17.99], [0.0, 0.0, 19.18], [0.0, 2.88, 19.18], [2.06, 4.32, 20.37], [0.0, 7.2, 7.27], [2.06, 5.76, 8.46], [2.06, 8.64, 8.46], [4.12, 10.09, 9.65], [2.06, 7.2, 10.84], [4.12, 5.76, 12.03], [4.12, 8.64, 12.03], [2.06, 10.09, 13.22], [0.0, 7.2, 14.41], [2.06, 5.76, 15.6], [2.06, 8.64, 15.6], [4.12, 10.09, 16.8], [2.06, 7.2, 17.99], [0.0, 5.76, 19.18], [0.0, 8.64, 19.18], [2.06, 10.09, 20.37], [4.12, 1.44, 7.27], [6.19, 0.0, 8.46], [6.19, 2.88, 8.46], [8.25, 4.32, 9.65], [6.19, 1.44, 10.84], [8.25, 0.0, 12.03], [8.25, 2.88, 12.03], [6.19, 4.32, 13.22], [4.12, 1.44, 14.41], [6.19, 0.0, 15.6], [6.19, 2.88, 15.6], [8.25, 4.32, 16.8], [6.19, 1.44, 17.99], [4.12, 0.0, 19.18], [4.12, 2.88, 19.18], [6.19, 4.32, 20.37], [4.12, 7.2, 7.27], [6.19, 5.76, 8.46], [6.19, 8.64, 8.46], [8.25, 10.09, 9.65], [6.19, 7.2, 10.84], [8.25, 5.76, 12.03], [8.25, 8.64, 12.03], [6.19, 10.09, 13.22], [4.12, 7.2, 14.41], [6.19, 5.76, 15.6], [6.19, 8.64, 15.6], [8.25, 10.09, 16.8], [6.19, 7.2, 17.99], [4.12, 5.76, 19.18], [4.12, 8.64, 19.18], [6.19, 10.09, 20.37], [7.78, 0.14, 33.05], [0.52, 8.5, 33.05], [4.14, 10.08, 32.62], [6.63, 9.71, 31.93], [1.66, 10.45, 31.92], [2.77, 8.16, 31.27], [0.27, 8.57, 30.5], [8.02, 0.08, 30.5], [1.39, 6.24, 29.87], [6.67, 9.81, 29.23], [1.62, 10.36, 29.23], [2.77, 8.16, 28.61], [8.04, 0.15, 27.86], [0.25, 8.49, 27.86], [1.38, 6.25, 27.12], [1.65, 10.46, 26.44], [6.63, 9.72, 26.45], [2.76, 8.16, 25.82], [8.05, 0.18, 25.14], [0.23, 8.47, 25.14], [4.14, 10.08, 24.56], [6.67, 9.76, 23.73], [1.6, 10.41, 23.72], [2.63, 8.17, 23.08], [8.14, 8.44, 22.12], [0.12, 0.21, 22.12], [1.23, 6.37, 21.83], [2.28, 3.98, 33.05], [3.27, 0.81, 33.05], [6.89, 2.4, 32.62], [1.13, 2.03, 31.93], [4.41, 2.77, 31.92], [5.52, 0.48, 31.27], [3.02, 0.88, 30.5], [2.52, 3.92, 30.5], [4.14, 10.08, 29.87], [1.17, 2.12, 29.23], [4.37, 2.68, 29.23], [5.52, 0.48, 28.61], [2.54, 4.0, 27.86], [3.0, 0.8, 27.86], [4.14, 10.09, 27.11], [4.4, 2.74, 26.49], [1.12, 2.02, 26.47], [5.51, 0.48, 25.82], [2.6, 4.05, 25.27], [2.97, 0.75, 25.11], [6.92, 2.39, 24.56], [1.14, 2.09, 23.82], [4.37, 2.68, 23.82], [5.65, 0.47, 23.08], [4.23, 1.39, 21.4], [2.44, 4.11, 22.81], [4.12, 10.11, 21.99], [5.03, 7.83, 33.05], [6.02, 4.65, 33.05], [1.39, 6.24, 32.62], [3.88, 5.87, 31.93], [7.16, 6.61, 31.92], [0.02, 4.32, 31.27], [5.77, 4.72, 30.5], [5.27, 7.76, 30.5], [6.89, 2.4, 29.87], [3.92, 5.97, 29.23], [7.12, 6.52, 29.23], [0.02, 4.32, 28.61], [5.29, 7.84, 27.86], [5.74, 4.64, 27.86], [6.9, 2.4, 27.12], [7.16, 6.63, 26.47], [3.88, 5.91, 26.49], [0.01, 4.32, 25.84], [5.3, 7.9, 25.11], [5.67, 4.6, 25.27], [1.36, 6.26, 24.56], [3.9, 5.96, 23.82], [7.14, 6.56, 23.82], [0.01, 4.32, 23.04], [5.84, 4.53, 22.81], [4.03, 7.26, 21.39], [7.03, 2.28, 21.83]], "relaxed_positions_A": [[0.0, 1.44, 7.27], [2.06, 0.0, 8.46], [2.06, 2.88, 8.46], [4.12, 4.32, 9.65], [2.06, 1.44, 10.84], [4.12, 0.0, 12.03], [4.12, 2.88, 12.03], [2.06, 4.32, 13.22], [0.0, 1.44, 14.41], [2.05, -0.02, 15.62], [2.08, 2.86, 15.61], [4.13, 4.32, 16.8], [2.0, 1.36, 18.02], [-0.18, 0.18, 19.42], [-0.15, 2.88, 18.96], [2.05, 4.1, 19.85], [0.0, 7.2, 7.27], [2.06, 5.76, 8.46], [2.06, 8.64, 8.46], [4.12, 10.09, 9.65], [2.06, 7.2, 10.84], [4.12, 5.76, 12.03], [4.12, 8.64, 12.03], [2.06, 10.09, 13.22], [0.0, 7.2, 14.41], [2.08, 5.78, 15.6], [2.05, 8.68, 15.57], [4.13, 10.09, 16.84], [2.1, 7.34, 17.93], [0.15, 5.76, 18.96], [0.19, 8.46, 19.42], [1.78, 10.37, 20.52], [4.12, 1.44, 7.27], [6.19, 0.0, 8.46], [6.19, 2.88, 8.46], [8.25, 4.32, 9.65], [6.19, 1.44, 10.84], [8.25, 0.0, 12.03], [8.25, 2.88, 12.03], [6.19, 4.32, 13.22], [4.12, 1.44, 14.41], [6.2, -0.03, 15.57], [6.17, 2.86, 15.6], [8.25, 4.32, 16.66], [6.16, 1.3, 17.93], [4.12, -0.03, 19.3], [4.26, 2.75, 19.18], [6.2, 4.55, 19.85], [4.12, 7.2, 7.27], [6.19, 5.76, 8.46], [6.19, 8.64, 8.46], [8.25, 10.09, 9.65], [6.19, 7.2, 10.84], [8.25, 5.76, 12.03], [8.25, 8.64, 12.03], [6.19, 10.09, 13.22], [4.12, 7.2, 14.41], [6.17, 5.78, 15.61], [6.2, 8.66, 15.62], [8.25, 10.09, 16.95], [6.25, 7.29, 18.02], [3.99, 5.89, 19.19], [4.13, 8.68, 19.3], [6.48, 9.8, 20.52], [7.77, 0.14, 32.92], [0.51, 8.5, 32.92], [4.13, 10.08, 32.49], [6.62, 9.72, 31.8], [1.65, 10.45, 31.8], [2.76, 8.16, 31.14], [0.26, 8.57, 30.37], [8.01, 0.08, 30.37], [1.38, 6.24, 29.75], [6.66, 9.81, 29.1], [1.61, 10.36, 29.1], [2.76, 8.17, 28.48], [8.03, 0.16, 27.73], [0.24, 8.49, 27.73], [1.37, 6.24, 26.98], [1.65, 10.47, 26.3], [6.62, 9.7, 26.3], [2.76, 8.17, 25.67], [8.04, 0.21, 25.03], [0.22, 8.44, 25.03], [4.13, 10.09, 24.34], [6.75, 9.75, 23.59], [1.51, 10.42, 23.59], [2.59, 8.19, 22.97], [8.4, 8.37, 22.11], [-0.13, 0.28, 22.11], [1.45, 6.27, 21.59], [2.27, 3.99, 32.92], [3.26, 0.81, 32.92], [6.88, 2.4, 32.49], [1.12, 2.03, 31.8], [4.4, 2.77, 31.8], [5.51, 0.48, 31.14], [3.01, 0.88, 30.37], [2.51, 3.92, 30.37], [4.13, 10.09, 29.75], [1.16, 2.13, 29.1], [4.36, 2.68, 29.1], [5.51, 0.48, 28.48], [2.53, 4.0, 27.73], [2.98, 0.8, 27.73], [4.13, 10.09, 26.96], [4.38, 2.75, 26.32], [1.14, 2.03, 26.3], [5.5, 0.48, 25.67], [2.56, 4.06, 25.05], [2.96, 0.75, 24.9], [6.88, 2.39, 24.35], [1.1, 2.11, 23.65], [4.35, 2.75, 23.63], [5.67, 0.46, 22.97], [4.29, 1.33, 21.35], [2.44, 4.02, 22.42], [4.13, 10.09, 21.76], [5.02, 7.83, 32.92], [6.01, 4.66, 32.92], [1.38, 6.24, 32.49], [3.87, 5.87, 31.8], [7.15, 6.61, 31.8], [0.01, 4.32, 31.14], [5.76, 4.72, 30.37], [5.26, 7.77, 30.37], [6.88, 2.4, 29.75], [3.91, 5.97, 29.1], [7.11, 6.52, 29.1], [0.01, 4.32, 28.48], [5.28, 7.84, 27.73], [5.73, 4.65, 27.73], [6.89, 2.41, 26.98], [7.12, 6.62, 26.3], [3.88, 5.9, 26.32], [0.01, 4.32, 25.63], [5.3, 7.9, 24.9], [5.7, 4.59, 25.05], [1.39, 6.25, 24.35], [3.91, 5.9, 23.63], [7.16, 6.53, 23.65], [0.01, 4.32, 22.78], [5.83, 4.62, 22.42], [3.98, 7.32, 21.35], [6.82, 2.38, 21.59]], "largest_force_eV_per_A": 0.073}, "notes_on_the_results": {"warnings": ["The joined cell has rearranged, moving an atom of Si in TaSi₂ by 1.6 Å, and another search could end elsewhere."]}, "run_times": ["structure search with the learned potential PET-MAD and D3 (145 atoms): 348 s on 16 vCPUs (AMD EPYC).", "r²SCAN+rVV10 relaxation of a slab in our DFT code, 5 runs (64 to 145 atoms): 165 to 2,641 s each on 16 vCPUs (Intel Xeon).", "r²SCAN+rVV10 single point of a slab in our DFT code, 2 runs (145 atoms): 424 to 474 s each on 60 vCPUs (Intel Xeon).", "r²SCAN+rVV10 single point of a slab in our DFT code, 3 runs (64 to 81 atoms): 76 to 137 s each on 16 vCPUs (AMD EPYC, Intel Xeon)."]}